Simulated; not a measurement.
{"formula": "Ag2HgSnTe2S2", "space_group": "C2", "property": "point defect", "of": {"defect": "Al on Sn's site"}, "method": {"name": "HSE06 supercell at one k-point, with the atoms held where r²SCAN+rVV10 left them after a search in PBEsol, and corrected for its size", "program": "VASP 6.6.1, with our DFT code for the band gap and the permittivities, and pydefect 0.10.1 for the correction"}, "notes": ["Only the nearest neighbours are listed, so longer bonds may be left out.", "A shallow level's depth isn't the hybrid's own, since the model takes its mass and permittivity from the study in r²SCAN.", "The remaining notes are on the crystal's structure and ground state.", "The ground state's two gaps alone don't show whether spin–orbit coupling has inverted the bands.", "r²SCAN+rVV10 puts Cu's and Ag's filled d levels too high, so such a compound's gap is typically 0.6 to 1.1 eV too narrow, and can close."], "caution": "Some of these results are doubtful; see the notes after them.", "values": {"host_band_gap_eV": 0.65, "stable_charges": [0, -1], "transition_levels": [{"charges": "0/-1", "above_valence_band_eV": 0.12, "below_conduction_band_eV": 0.53, "kind": "shallow acceptor"}]}, "structure": {"cell": {"a": 13.695, "b": 6.025, "c": 6.037, "beta": 115.1}, "sites": [["Ag", "4c", 0.247, 0, 0.3164], ["Hg", "2a", 0, 0.5451, 0], ["Sn", "2b", 0, 0.0584, 0.5], ["Te", "4c", 0.1405, 0.7852, 0.8666], ["S", "4c", 0.1143, 0.2687, 0.3588]], "relaxed_in": "r²SCAN+rVV10", "starting_structure": "a calculated one from the Open Quantum Materials Database"}, "ground_state": {"method": "r²SCAN+rVV10", "program": "our DFT code", "energy_above_hull_meV_per_atom": 59, "magnetic_order": "none"}, "notes_on_the_results": {"notes": ["Charges from +1 to −1 were calculated, in a supercell of 48 atoms whose images lie 11.4 Å apart. There, at one mean-value k-point, away from Γ, VASP relaxed ten defect structures with PBEsol, and then, with r²SCAN+rVV10, the best at each charge that the defect held. A relaxation stops, often at its first step in the second functional, once it is predicted to gain under 4 meV more in the first or 8 meV in the second, and that gain is counted. One that runs out of steps may have up to 50 meV left. The size correction (after Kumagai and Oba) uses a static permittivity of 13.5 to 17.2 by axis, from our DFT code's perturbation theory with r²SCAN. That functional gives this crystal a direct gap of only 0.26 eV, so the permittivity is a rough one, from a coarse k-mesh that avoids the points of high symmetry.", "VASP then ran HSE06 on two of the defect's structures and on the perfect cell, with the atoms held. Those are the states that were stable in r²SCAN or might become so, and the hybrid hasn't tested any other charge. The valence-band top is the perfect cell's highest level, moved by r²SCAN's step from its k-point to the true top, and the gap of 0.7 eV is HSE06's by our DFT code. These values leave out spin–orbit coupling, which narrows the ground state's gap by 0.07 eV.", "As the Fermi level rises through the gap, the defect's charge goes from 0 to −1. (0/−1) is shallow: no deeper state of its hole was found, and a hydrogen-like model with a calculated band mass of 2 free-electron masses binds it by roughly 0.12 eV. No positive state was found to be stable in the gap.", "Counting from the valence-band top, the study from r²SCAN+rVV10's energies, in the same gap, has (0/−1) shallow, about 0.12 eV from the valence-band top by a hydrogen-like model.", "At a charge of −1, it has 2 S at 2.24 Å and 2 Te at 2.65 Å, where Sn had 2 S at 2.43 Å and 2 Te at 2.77 Å.", "At a charge of −1 at least one starting structure didn't settle, or rearranged the whole cell, and is left out."], "on_the_method": {"known_error": "Only two deep acceptors' levels were checked, which were 0.06 and 0.13 eV deeper than measured."}}, "run_times": {"this_property": ["Our DFT code, r²SCAN single point, 2 runs (8 atoms): 6 s (48 k-points) and 18 s (200 k-points) on 4 vCPUs (AMD EPYC).", "Our DFT code, r²SCAN single point with band energies (8 atoms, 96 k-points, bands at 194 k-points): 19 s on 16 vCPUs (AMD EPYC).", "Our DFT code, r²SCAN single point with band energies, 3 runs (8 atoms, 96 k-points): from 13 s (bands at 6 k-points) to 19 s (bands at 16 k-points) on 4 vCPUs (AMD EPYC), summing to 48 s.", "Our DFT code, HSE06 single point with band energies, 2 runs (8 atoms, 75 k-points): 2.7 min (bands at 5 k-points) and 2.9 min (bands at 2 k-points) on 16 vCPUs.", "Our DFT code, HSE06 single point (8 atoms, 75 k-points): 60 s on 16 vCPUs (AMD EPYC).", "Our DFT code, r²SCAN single point with band energies (8 atoms, 75 k-points, bands at 4 k-points): 10 s on 4 vCPUs (AMD EPYC 9R45).", "Our DFT code, r²SCAN DFPT permittivity and Born charges with their ground state (8 atoms, 48 k-points): 8.1 min on 4 vCPUs (Intel Xeon 6975P-C).", "Our DFT code, r²SCAN DFPT Γ-point phonons with their ground state (8 atoms, 48 k-points): 46 min on 4 vCPUs (AMD EPYC).", "pydefect, finite-size charge corrections, 10 runs: 2 to 3 s each on 4 vCPUs, summing to 24 s.", "Its runs, timed or not, include those on the perfect crystal, and the semilocal search for the defect's structures."]}}